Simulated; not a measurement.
{"material": "amorphous SiO₂/largely crystalline HfO₂ with an oxide layer of 75% Mo and 25% V", "family": "dipole layers between amorphous silica and largely crystalline hafnia", "design": {"dopant": "V", "codopant": "Mo", "share": 75}, "added_cations_1e14_per_cm2": {"Mo": 5.44, "V": 1.81}, "method": "Learned potentials made this structure. NEP89 quenched the two films, and PET-MAD relaxed them, and then, with every mass set to 25 u, melted the middle of the stack at 5000 K, held it at 3200 K for 4.5 ps, cooled it to 1400 K in 9 ps and then to 100 K, and relaxed it. r²SCAN at 500 eV (PAW, Γ point, dipole correction) then relaxed it for up to 12 steps, towards 0.12 eV/Å. Atoms tagged 0 stayed where the potentials put them, and those tagged 2 moved as one body. The undoped stacks' and crystalline oxides' values were calculated beforehand in the DFT code, with the same PAW files. A threshold shift is the vacuum step of a blank, which is the same stack with a layer of HfO₂, less this stack's.", "check_against_measurements": "This method missed its check: for six elements, differences between mean shifts were 0.32 V off, where 0.25 was allowed and predicting no change gives 0.44. That supports a large change's direction, and not its size. The other quantities are unchecked. No measured shift was compared for Mo. No measured shift was compared for V.", "limits": "There is no silicon channel, gate metal or fixed charge, and the layer was put at the interface by hand. The potentials have no explicit long-range electrostatics. PET-MAD's energies favour large dipoles more than r²SCAN's do, so it probably exaggerates differences between layers. The slab's free faces can set its gap. The melt's height is fixed by an assumed volume for each oxide, which the added thickness mostly repeats.", "note": "This is one small glass. Its step scatters from glass to glass by 0.6 to 1.2 V, depending on the layer, so only the mean of many is a prediction. A state's shares are as the DFT code divides it among the atoms, and another division would give other shares.", "zero_of_the_shifts": "The blank only adds HfO₂ to HfO₂, which should shift nothing, yet its vacuum step lies 0.26 ± 0.05 V from that of the stack with no layer, for an unknown cause. So the zero of these shifts is unsure by about that much, and those from the blank were mostly more negative than the measured ones. This layer's mean shift is negative from the blank and positive from the stack with no layer, so the calculation doesn't show which way it moves a threshold.", "threshold_shift_of_all_cells_V": {"mean": -0.216, "standard_error": 0.086, "cells": 121, "mean_from_the_stack_with_no_layer": 0.033}, "r2SCAN": {"vacuum_step_hafnia_less_silica_eV": -2.598, "slab_gap_eV": 1.648, "highest_filled_state_shares": {"O": 0.95, "Si": 0.05, "Hf": 0.0, "Mo": 0.0, "V": 0.0}, "lowest_empty_state_shares": {"O": 0.37, "Si": 0.0, "Hf": 0.04, "Mo": 0.58, "V": 0.01}, "threshold_shift_V": 0.953, "largest_force_left_eV_per_angstrom": 0.117, "dopants": {"Mo": {"effective_coordination_number": 3.91, "oxygen_bond_angstrom": 1.791, "share_of_its_oxygens_on_Si": 0.12, "share_of_its_oxygens_on_Hf": 0.54}, "V": {"effective_coordination_number": 3.5, "oxygen_bond_angstrom": 1.689, "share_of_its_oxygens_on_Si": 0.57, "share_of_its_oxygens_on_Hf": 0.0}}, "Si_O_Si_bridges": 44, "oxygens_on_one_Si": 9, "O_O_bonds": 0}, "structure_from_the_learned_potentials": {"cell_angstrom": [10.5, 10.5, 30.0], "elements": "O Si Si O O Si Si O O Si O O Si O O O O O Si O O O O O O O O O Si O O Si O O O Si Si O O O Si O O O Si O O Si O O Si Si Si O Si O O O O Si O O Si Si Si O Si Si O O O O O O Hf O Hf Hf O O O O Hf Hf O Hf O O O O O O Hf Hf O O Hf Hf O O Hf O O Hf Hf O O O O Hf Hf O O Hf O O Hf O O O O O Hf O O Hf O Hf O Hf O O O O Hf O O O Hf O O O O Hf O Mo V O Mo O O O Mo O O O O O O O O O V O Mo O O O O O O Mo O O Mo", "tags": "0111010000010110100011110101010100000000111101111010001110010101110110011122112221212211122212112211221222211112112111221212121112222212112211211111111111111111111111111111111", "positions_angstrom": [[0.079, 10.281, 7.407], [4.919, 2.844, 13.585], [7.537, 5.788, 10.602], [0.784, 3.676, 9.559], [1.404, 2.57, 7.203], [7.454, 3.466, 8.762], [5.028, 10.358, 6.771], [2.867, 2.865, 5.093], [10.083, 4.404, 7.427], [9.795, 4.608, 5.815], [2.537, 8.238, 8.175], [8.925, 3.05, 9.294], [1.362, 2.436, 5.582], [0.287, 8.584, 9.915], [5.621, 0.623, 10.875], [9.0, 10.304, 5.248], [8.641, 6.951, 10.353], [5.268, 10.115, 8.35], [1.043, 3.939, 8.003], [8.203, 4.44, 5.464], [1.262, 1.363, 9.684], [6.231, 6.386, 11.374], [0.499, 0.518, 13.526], [3.313, 10.226, 10.167], [4.459, 1.349, 6.468], [2.36, 1.445, 11.998], [0.972, 0.906, 5.191], [5.488, 8.596, 10.402], [0.024, 10.211, 5.769], [2.495, 4.838, 11.798], [4.045, 9.175, 6.238], [5.289, 2.207, 10.666], [6.815, 3.069, 7.247], [0.403, 8.743, 5.248], [2.076, 5.134, 7.608], [9.358, 0.05, 8.459], [3.682, 5.298, 7.83], [0.218, 3.483, 5.055], [10.279, 6.094, 5.365], [7.656, 1.917, 5.128], [5.142, 7.579, 11.62], [0.855, 7.864, 15.382], [8.192, 4.698, 11.63], [3.8, 2.285, 10.014], [0.621, 7.326, 5.988], [3.879, 5.326, 9.446], [5.362, 3.018, 12.053], [4.917, 10.005, 9.918], [8.554, 9.196, 8.936], [2.228, 7.192, 5.778], [2.65, 1.198, 10.4], [4.264, 2.882, 5.939], [7.805, 0.562, 5.993], [8.265, 0.832, 7.538], [10.334, 2.305, 9.941], [6.366, 2.742, 9.673], [7.264, 5.062, 9.166], [6.435, 10.212, 5.989], [4.238, 3.925, 7.196], [2.872, 5.888, 10.61], [4.31, 6.599, 7.076], [1.556, 6.451, 9.86], [3.308, 7.849, 6.786], [1.015, 1.843, 12.773], [1.16, 7.682, 8.877], [9.546, 0.828, 9.83], [7.058, 3.302, 5.676], [9.185, 8.45, 10.214], [3.638, 7.062, 11.386], [5.545, 3.432, 5.059], [0.199, 7.421, 7.573], [10.345, 2.499, 11.711], [4.687, 7.331, 21.127], [4.504, 5.356, 19.328], [4.175, 3.763, 23.42], [0.293, 3.766, 24.894], [8.198, 0.185, 19.768], [5.574, 9.233, 20.799], [5.59, 5.518, 22.937], [3.061, 5.513, 23.132], [2.735, 0.262, 24.942], [8.797, 9.197, 11.645], [6.839, 2.012, 24.52], [0.367, 5.347, 20.838], [8.312, 5.514, 23.132], [6.84, 9.012, 24.52], [8.013, 3.748, 17.084], [1.041, 8.384, 12.663], [8.044, 7.129, 17.671], [7.984, 7.262, 24.944], [5.544, 3.766, 24.892], [5.588, 2.016, 22.934], [9.848, 3.707, 17.932], [1.59, 9.011, 24.521], [0.198, 7.358, 17.954], [9.354, 1.86, 19.134], [1.589, 5.512, 24.522], [4.176, 7.264, 23.421], [5.525, 2.173, 16.93], [7.268, 8.77, 19.748], [1.589, 2.012, 24.52], [0.294, 0.266, 24.893], [4.087, 2.136, 19.286], [9.427, 3.763, 23.42], [9.426, 7.265, 23.42], [0.293, 7.268, 24.896], [0.339, 2.017, 22.936], [1.162, 0.461, 19.728], [6.321, 0.741, 19.028], [4.829, 9.917, 14.302], [5.868, 5.21, 20.806], [3.062, 9.012, 23.132], [9.54, 9.073, 19.364], [0.288, 2.15, 20.776], [7.985, 0.262, 24.942], [2.011, 5.684, 19.726], [5.59, 1.928, 20.748], [6.771, 3.524, 20.464], [2.734, 7.26, 24.944], [3.061, 2.015, 23.131], [4.374, 3.726, 21.343], [8.311, 9.014, 23.132], [3.445, 7.226, 19.383], [2.735, 3.762, 24.945], [9.983, 7.25, 21.159], [9.425, 0.264, 23.419], [4.373, 0.259, 21.322], [3.025, 3.822, 19.775], [4.443, 9.088, 19.021], [4.175, 0.264, 23.419], [5.543, 0.267, 24.893], [0.34, 5.518, 22.937], [8.312, 2.014, 23.13], [5.543, 7.266, 24.895], [0.468, 9.136, 20.794], [0.34, 9.016, 22.936], [5.035, 9.95, 16.241], [1.135, 3.053, 18.98], [6.84, 5.512, 24.521], [5.59, 9.016, 22.937], [1.708, 3.629, 21.282], [9.702, 0.335, 21.321], [7.985, 3.762, 24.944], [4.633, 0.416, 17.901], [2.809, 6.927, 17.377], [8.6, 7.285, 19.233], [9.471, 4.058, 12.651], [6.996, 0.366, 21.321], [1.164, 6.682, 16.713], [2.719, 9.614, 14.428], [9.524, 9.306, 14.534], [0.157, 5.175, 12.912], [6.969, 2.652, 16.055], [2.678, 0.836, 17.325], [0.18, 2.221, 16.771], [2.07, 5.698, 14.68], [7.424, 6.377, 20.274], [8.883, 3.525, 14.05], [7.755, 7.413, 13.653], [4.576, 1.311, 13.921], [2.1, 8.257, 20.352], [6.202, 3.314, 14.507], [2.131, 4.565, 13.522], [9.615, 5.401, 19.184], [8.199, 9.01, 13.39], [0.242, 10.096, 17.217], [3.721, 3.865, 13.937], [5.091, 8.354, 13.034], [9.645, 3.752, 21.298], [7.83, 1.228, 15.856], [0.458, 5.017, 16.774], [0.973, 0.981, 17.83], [1.243, 3.022, 13.845], [6.882, 10.111, 13.836], [1.014, 9.276, 14.064]]}, "structure_after_r2SCAN": {"cell_angstrom": [10.5, 10.5, 30.0], "elements": "O Si Si O O Si Si O O Si O O Si O O O O O Si O O O O O O O O O Si O O Si O O O Si Si O O O Si O O O Si O O Si O O Si Si Si O Si O O O O Si O O Si Si Si O Si Si O O O O O O Hf O Hf Hf O O O O Hf Hf O Hf O O O O O O Hf Hf O O Hf Hf O O Hf O O Hf Hf O O O O Hf Hf O O Hf O O Hf O O O O O Hf O O Hf O Hf O Hf O O O O Hf O O O Hf O O O O Hf O Mo V O Mo O O O Mo O O O O O O O O O V O Mo O O O O O O Mo O O Mo", "tags": "0111010000010110100011110101010100000000111101111010001110010101110110011122112221212211122212112211221222211112112111221212121112222212112211211111111111111111111111111111111", "positions_angstrom": [[0.079, 10.281, 7.407], [5.308, 2.746, 13.491], [7.569, 5.668, 10.564], [0.811, 3.684, 9.564], [1.404, 2.57, 7.203], [7.482, 3.292, 8.76], [5.028, 10.358, 6.771], [2.867, 2.865, 5.093], [10.083, 4.404, 7.427], [9.795, 4.608, 5.815], [2.537, 8.238, 8.175], [8.993, 3.016, 9.281], [1.362, 2.436, 5.582], [0.283, 8.507, 9.908], [5.599, 0.348, 10.931], [9.0, 10.304, 5.248], [8.635, 6.817, 10.144], [5.268, 10.115, 8.35], [1.043, 3.939, 8.003], [8.203, 4.44, 5.464], [1.336, 1.384, 9.678], [6.315, 6.302, 11.366], [0.603, 0.555, 13.638], [3.269, 10.118, 10.142], [4.459, 1.349, 6.468], [2.424, 1.359, 11.993], [0.972, 0.906, 5.191], [5.306, 8.345, 10.222], [0.024, 10.211, 5.769], [2.532, 4.607, 11.675], [4.045, 9.175, 6.238], [5.433, 1.946, 10.617], [6.815, 3.069, 7.247], [0.403, 8.743, 5.248], [2.076, 5.134, 7.608], [9.358, 0.05, 8.459], [3.682, 5.298, 7.83], [0.218, 3.483, 5.055], [10.279, 6.094, 5.365], [7.656, 1.917, 5.128], [5.173, 7.436, 11.558], [1.306, 7.736, 15.224], [8.277, 4.631, 11.624], [3.929, 2.137, 10.023], [0.621, 7.326, 5.988], [3.926, 5.31, 9.434], [5.65, 2.851, 11.927], [4.855, 9.836, 9.875], [8.554, 9.187, 8.926], [2.228, 7.192, 5.778], [2.706, 1.126, 10.391], [4.264, 2.882, 5.939], [7.805, 0.562, 5.993], [8.265, 0.832, 7.538], [10.399, 2.284, 9.935], [6.542, 2.286, 9.568], [7.147, 4.83, 9.25], [6.435, 10.212, 5.989], [4.238, 3.925, 7.196], [2.904, 5.795, 10.599], [4.31, 6.599, 7.076], [1.618, 6.439, 9.881], [3.308, 7.849, 6.786], [1.107, 1.815, 12.778], [1.18, 7.646, 8.868], [9.616, 0.8, 9.837], [7.058, 3.302, 5.676], [9.182, 8.329, 10.128], [3.686, 6.812, 11.563], [5.545, 3.432, 5.059], [0.199, 7.421, 7.573], [10.44, 2.489, 11.733], [5.499, 7.178, 20.803], [5.326, 5.222, 18.98], [5.018, 3.612, 23.094], [1.137, 3.615, 24.568], [9.006, 0.024, 19.479], [6.385, 9.082, 20.465], [6.434, 5.367, 22.611], [3.904, 5.362, 22.806], [3.578, 0.111, 24.616], [8.826, 8.943, 11.618], [7.682, 1.861, 24.194], [1.187, 5.193, 20.516], [9.156, 5.362, 22.806], [7.683, 8.86, 24.194], [8.742, 3.517, 16.839], [1.32, 8.572, 12.575], [8.813, 6.988, 17.377], [8.828, 7.11, 24.618], [6.387, 3.615, 24.566], [6.431, 1.865, 22.608], [10.544, 3.525, 17.683], [2.433, 8.86, 24.195], [0.916, 7.157, 17.82], [10.173, 1.689, 18.822], [2.433, 5.361, 24.196], [5.02, 7.112, 23.095], [6.494, 1.804, 16.534], [8.102, 8.612, 19.473], [2.433, 1.861, 24.194], [1.137, 0.115, 24.567], [4.935, 2.02, 18.952], [10.27, 3.612, 23.094], [10.269, 7.114, 23.094], [1.136, 7.116, 24.57], [1.182, 1.866, 22.61], [1.968, 0.294, 19.363], [7.115, 0.535, 18.761], [5.061, 9.837, 14.16], [6.683, 5.077, 20.466], [3.905, 8.861, 22.806], [10.351, 8.937, 19.026], [1.136, 1.992, 20.46], [8.828, 0.111, 24.616], [2.838, 5.536, 19.429], [6.428, 1.795, 20.433], [7.597, 3.391, 20.141], [3.578, 7.109, 24.618], [3.904, 1.864, 22.805], [5.197, 3.588, 21.014], [9.155, 8.862, 22.806], [4.268, 7.09, 19.026], [3.579, 3.611, 24.619], [10.806, 7.1, 20.829], [10.269, 0.113, 23.093], [5.2, 0.126, 21.001], [3.842, 3.687, 19.452], [5.25, 8.928, 18.725], [5.018, 0.113, 23.093], [6.386, 0.116, 24.567], [1.184, 5.366, 22.611], [9.155, 1.863, 22.804], [6.386, 7.115, 24.569], [1.289, 8.978, 20.449], [1.183, 8.865, 22.61], [5.491, 9.664, 16.031], [1.937, 2.906, 18.683], [7.684, 5.361, 24.195], [6.434, 8.865, 22.611], [2.547, 3.469, 20.973], [10.542, 0.179, 21.001], [8.829, 3.611, 24.618], [5.428, 0.323, 17.602], [3.488, 6.813, 17.05], [9.441, 7.134, 18.91], [9.592, 4.089, 12.628], [7.833, 0.236, 21.038], [1.816, 6.541, 16.465], [2.956, 9.698, 14.379], [9.788, 9.021, 14.462], [0.157, 5.269, 12.818], [7.812, 2.548, 15.574], [3.475, 0.875, 17.024], [0.942, 2.104, 16.478], [2.45, 5.671, 14.439], [8.245, 6.233, 19.954], [9.088, 3.567, 14.122], [7.836, 7.218, 13.73], [4.893, 1.259, 13.891], [2.916, 8.1, 20.015], [6.575, 3.271, 14.342], [2.527, 4.408, 13.417], [10.374, 5.22, 18.919], [8.377, 8.771, 13.396], [1.142, 9.968, 16.747], [4.084, 3.776, 13.81], [5.249, 8.301, 12.903], [10.485, 3.578, 20.973], [8.713, 1.189, 15.211], [1.15, 4.868, 16.559], [1.768, 0.866, 17.489], [1.439, 3.054, 13.783], [7.134, 9.96, 13.784], [1.248, 9.304, 14.061]]}, "run_times": ["melt and quench of 2 cells with the learned potential PET-MAD, 64 runs (175 atoms): 3,344 to 6,126 s each on 4 vCPUs (AMD EPYC, Intel Xeon).", "r²SCAN relaxation, 128 runs (175 atoms): 108 to 1,922 s each on 16 vCPUs (AMD EPYC, Intel Xeon).", "HSE06 single point, 3 runs (175 atoms): 608 to 1,364 s each on 16 vCPUs (AMD EPYC, Intel Xeon)."]}